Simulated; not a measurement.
{"formula": "UB2", "space_group": "P6/mmm", "property": "relaxed structure and ground state", "method": {"name": "optB88-vdW", "program": "VASP 6.6.1", "in_general": "The crystal is relaxed with density functional theory in VASP, a plane-wave PAW code, using optB88-vdW, a nonlocal van der Waals functional, with spin. DFT starts from a learned potential's guess (PET-MAD or PET-OMat) where that lies near the starting structure, and from the starting structure too where the guess goes far. A few collinear magnetic orders are tried wherever a moment survives, and the relaxation keeps the starting symmetry unless such an order lowers it. All this is at 0 K, for perfectly ordered crystals, without zero-point energy, spin–orbit coupling or a Hubbard U. VASP gives the energies, forces and stresses, and our own optimiser moves the atoms and the cell, with the stress corrected for the finite cutoff.", "caveats": ["Spin–orbit coupling, which is left out, splits the 5f bands of uranium, and DFT can miss strong correlation in them, so the real states at the Fermi level may be quite different."]}, "notes": ["Uranium has no stable isotope, so this crystal is radioactive."], "values": {"volume_Å3_per_atom": 11.19, "density_g_per_cm3": 12.84, "formation_energy_eV_per_atom": -0.581, "band_gap_eV": 0.0, "magnetic_order": "none"}, "structure": {"cell": {"a": 3.091, "c": 4.057}, "sites": [["U", "1a", 0, 0, 0], ["B", "2d", "1/3", "2/3", 0.5]], "relaxed_in": "optB88-vdW", "starting_structure": "a measured one from the Crystallography Open Database", "before_relaxation": {"space_group": "P6/mmm", "cell": {"a": 3.13, "c": 3.989}, "sites": [["U", "1a", 0, 0, 0], ["B", "2d", "1/3", "2/3", 0.5]]}}, "measured": ["Measured at an unlisted temperature: a = 3.130 Å and c = 3.989 Å (Toth et al., Monatshefte für Chemie - Chemical Monthly, 1961; COD 1510847). The relaxed volume is 0.8% smaller."], "notes_on_the_results": {"notes": ["Relaxed UB₂: space group P6/mmm, 3 atoms in the primitive cell, 11.19 Å³ per atom, 12.84 g/cm³", "Neighbours: U has 12 B at 2.70 Å and 6 U at 3.09 Å. B has 3 B at 1.78 Å and 6 U at 2.70 Å.", "Formation energy: −0.581 eV per atom, from α-U (space group Cmcm) and α-rhombohedral B (space group R-3m).", "Magnetism: no moments. No lower state came from starting with parallel spins. The first, coarse run had moments, which died in the relaxation.", "Band gap (optB88-vdW): none, so it is a metal. The density of states at the Fermi level, averaged over about 0.1 eV, is 0.91 per eV per atom. Spin–orbit coupling, which is left out, splits the 5f bands of uranium, and DFT can miss strong correlation in them, so the real states at the Fermi level may be quite different."]}, "run_times": {"this_calculation": ["VASP, optB88-vdW single point, 3 runs (3 atoms, light settings): from 15 s (800 k-points) to 26 s (800 k-points, spin-polarised) on 16 vCPUs, summing to 60 s.", "The learned potential PET-OMat, finite-difference Hessian to precondition DFT's relaxation, 3 runs (3 atoms): 10 to 11 s each on 4 vCPUs (AMD EPYC), summing to 32 s.", "VASP, optB88-vdW relaxation, 3 runs (3 atoms, 3 steps): from 79 s (800 k-points, spin-polarised) to 88 s (3,757 k-points) on 16 vCPUs (AMD EPYC), summing to 4.2 min.", "VASP, optB88-vdW single point with band energies (3 atoms, 1,690 k-points, bands at 255 k-points): 31 s on 16 vCPUs (AMD EPYC).", "Together these used 93 vCPU-minutes."]}}